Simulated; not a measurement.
{"formula": "BaBeF4", "space_group": "Pnma", "property": "band gap under pressure", "method": {"name": "r²SCAN, from cells of slightly less and more volume with the shape and atoms relaxed, at 0 K", "program": "dft", "known_error": "In our tests of r²SCAN on nine mostly stiff crystals without moments, the gap's dE/d ln V was on average 1.0 eV from the measured one and its dE/dP 7 meV per GPa, though a soft crystal's error per GPa can be many times that."}, "notes": ["The remaining notes are on the crystal's structure and ground state.", "The gap of a halide in r²SCAN is typically 25 to 35% too narrow, by our tests."], "values": {"gap_slope_with_pressure_meV_per_GPa": 101, "gap_slope_with_log_volume_eV": -6.08, "least_direct_gap_slope_with_log_volume_eV": -5.8, "hydrostatic_bulk_modulus_GPa": 60.2}, "structure": {"cell": {"a": 8.874, "b": 5.261, "c": 7.042}, "sites": [["Ba", "4c", 0.1874, 0.25, 0.1544], ["Be", "4c", 0.0539, 0.25, 0.6937], ["F", "4c", 0.1738, 0.25, 0.5361], ["F", "4c", 0.389, 0.25, 0.8715], ["F", "8d", 0.08, 0.0121, 0.8211]], "relaxed_in": "r²SCAN", "starting_structure": "a measured one from the Crystallography Open Database"}, "ground_state": {"method": "r²SCAN", "program": "dft", "energy_above_hull_meV_per_atom": 0, "band_gap_eV": 8.7, "magnetic_order": "none"}, "notes_on_the_results": {"notes": ["With 2% less and more volume (steps of 0.02 in ln V), and the shape and atoms relaxed, the pressure changes by +1.27 and −1.14 GPa, which is a bulk modulus of 60.2 GPa. Each 1% of volume changes a by 0.23%, b by 0.48% and c by 0.29%.", "The r²SCAN gap changes by +122 meV when squeezed and by −121 meV when stretched, so dE/d ln V is −6.08 eV and dE/dP is 101.0 meV per GPa.", "The least direct gap changes by +116 meV when squeezed and by −117 meV when stretched, so its dE/d ln V is −5.80 eV and its dE/dP is 96.4 meV per GPa."]}, "run_times": {"this_property": ["r²SCAN relaxation in a fixed cell, 8 runs (24 atoms, 120 k-points): from 14 s (2 steps) to 25 s (4 steps) on 16 vCPUs (AMD EPYC), summing to 2.8 min.", "r²SCAN single point with band energies, 3 runs (24 atoms, 36 k-points, bands at 47 k-points): 10 to 11 s each on 16 vCPUs (AMD EPYC), summing to 32 s.", "Together these used 53 vCPU-minutes."]}}